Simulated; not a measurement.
{"formula": "SbAsTe3", "space_group": "Pnma", "property": "spin–orbit splittings at the band edges", "method": {"name": "r²SCAN with spin–orbit coupling", "program": "dft", "known_error": "In our tests on 11 semiconductors with no atom heavier than tellurium, r²SCAN's split-off energies were typically 5% under the measured ones (in Carrier and Wei, arXiv:cond-mat/0403409), while its gaps are usually too narrow, and its spin splittings have had only one test against measurement (Sakano et al., arXiv:1205.3005)."}, "notes": ["The bands, and so the gap, were made self-consistent with spin–orbit coupling, with no atom moved.", "The crystal has an inversion, which with time reversal keeps every level twofold, so no band's spins are split.", "Coordinates of k are in the reciprocal axes of the conventional cell.", "The remaining notes are on the crystal's structure and ground state.", "Without spin–orbit coupling, a narrow gap in r²SCAN+rVV10 of a compound of Sb, Te, Hg or Tl can be too wide as well as too narrow.", "With spin–orbit coupling a gap in r²SCAN+rVV10 is usually too narrow, so it needn't be nearer the real one than the gap without."], "caution": "The crystal's structure or ground state is in some doubt; see the notes after the results.", "values": {"r²SCAN_gap_without_the_coupling_eV": 0.51, "r²SCAN_gap_with_the_coupling_eV": 0.4, "valence_top_at": "near k = (0.29, 0, 0)", "conduction_bottom_at": "near k = (0.46, 0, 0.46)", "valence_spin_splitting_meV": 0, "valence_spin_splitting_coefficient_α_eV_Å": 0, "conduction_spin_splitting_meV": 0, "conduction_spin_splitting_coefficient_α_eV_Å": 0}, "structure": {"cell": {"a": 11.629, "b": 4.144, "c": 13.36}, "sites": [["Sb", "4c", 0.1664, 0.25, 0.0345], ["As", "4c", 0.0434, 0.25, 0.6205], ["Te", "4c", 0.1413, 0.25, 0.442], ["Te", "4c", 0.3241, 0.25, 0.2055], ["Te", "4c", 0.464, 0.25, 0.6371]], "relaxed_in": "r²SCAN+rVV10", "starting_structure": "a calculated one from the Alexandria database"}, "ground_state": {"method": "r²SCAN+rVV10", "program": "dft", "energy_above_hull_meV_per_atom": 31, "magnetic_order": "none"}, "notes_on_the_results": {"notes": ["Without the coupling, neither edge is a threefold level that lies clear of the other bands, so no split-off energy is given.", "The remaining notes are on the crystal's structure and ground state.", "Another structure of this formula, one from Alexandria in space group Pnma too, whose strongest bonds, judged by their lengths, form chains, lies 20 meV per atom below the crystal.", "The ground state's band edges weren't searched for again with spin–orbit coupling, so its gap with that may be too wide."]}, "run_times": {"this_property": ["r²SCAN single point (20 atoms, 20 k-points): 17 s on 4 vCPUs (AMD EPYC).", "r²SCAN single point (20 atoms, 72 k-points): 14 s on 16 vCPUs (AMD EPYC).", "r²SCAN single point with band energies, 4 runs (20 atoms, 40 k-points): from 13 s (bands at 17 k-points) to 43 s (bands at 76 k-points) on 16 vCPUs (AMD EPYC), summing to 1.7 min.", "r²SCAN+SOC single point with band energies (20 atoms, 24 k-points, with a search for the band edges over many further k-points): 39 s on 16 vCPUs (AMD EPYC).", "Together these used 42 vCPU-minutes."]}}